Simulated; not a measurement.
{"formula": "Pt2InAl", "space_group": "P6_3/mmc", "property": "electric field gradients and quadrupole couplings", "method": {"name": "r²SCAN", "program": "dft", "known_error": "These runs use's own PAW data, which differ from the ground state's."}, "notes": ["The gradients are for atoms at rest. Vzz is the tensor's principal value of largest size. A coupling is the size of eQVzz/h, for the isotope's tabulated quadrupole moment Q (Stone, IAEA, INDC(NDS)-0833, 2021).", "Spin–orbit coupling is left out, which can move the gradients at and beside Pt and In. In our tests it moved some heavy elements' by next to nothing, and Bi's in Bi₂Se₃ by over half.", "We haven't compared a gradient at Pt with measurement, so the known error doesn't cover it."], "caution": "Some of these results are doubtful; see the notes after them.", "structure": {"cell": {"a": 4.146, "c": 9.221}, "sites": [["Pt", "4f", "1/3", "2/3", 0.5929], ["In", "2c", "1/3", "2/3", 0.25], ["Al", "2a", 0, 0, 0]], "relaxed_in": "r²SCAN", "starting_structure": "a calculated one from the Alexandria database"}, "values": {"sites": {"Pt": {"Vzz_1e21_V_per_m2": -14.4, "asymmetry": 0.0, "Vzz_axis": "along c"}, "In": {"Vzz_1e21_V_per_m2": 3.83, "asymmetry": 0.0, "isotope": "115In", "quadrupole_coupling_size_MHz": 71.5, "highest_NQR_line_MHz": 11.9}, "Al": {"Vzz_1e21_V_per_m2": 4.15, "asymmetry": 0.0, "isotope": "27Al", "quadrupole_coupling_size_MHz": 14.7, "highest_NQR_line_MHz": 4.41}}}, "ground_state": {"method": "r²SCAN", "program": "dft", "energy_above_hull_meV_per_atom": 75, "magnetic_order": "none"}, "notes_on_the_results": {"notes": ["By Löwdin's projections in the DFT code, Pt's d orbitals hold 9.10 electrons, and dxy + dx²−y² − (dxz + dyz)/2 − dz² is −0.04, with z along the axis of Vzz. These counts move charge from anions to cations, so they compare only between sites with like neighbours, and to about 0.03 electron. A positive imbalance makes Vzz more positive, but uneven p orbitals, which aren't counted, often outweigh it.", "The gradient at Pt is what is left of large parts that cancel.", "At In and Al, a coarser mesh of k-points may change the gradient by up to a quarter, or by 0.04 × 10²¹ V/m² where it is small."]}, "run_times": {"this_property": ["r²SCAN single point with electric field gradients (8 atoms, 3,600 k-points): 62 s on 4 vCPUs (Intel Xeon).", "r²SCAN single point with electric field gradients on a coarser k-mesh as a check (8 atoms, 1,575 k-points): 15 s on 4 vCPUs (Intel Xeon).", "r²SCAN single point (8 atoms, 864 k-points): 17 s on 4 vCPUs (AMD EPYC).", "Together these used 6.3 vCPU-minutes."]}}